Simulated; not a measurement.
{"formula": "Cr2TaTe6", "space_group": "C2/m", "property": "plasma frequency and Fermi velocity", "method": {"name": "r²SCAN+rVV10", "program": "The DFT code and BoltzTraP2 26.3.1", "known_error": "In our tests on 28 metals, its plasma frequencies missed the measured ones by 13% in the median and were mostly too high, most of all in the magnets Fe and FeSn, at 1.7 and 2.6 times the measured."}, "notes": ["BoltzTraP2 interpolated the bands from 614 irreducible k-points. The sums over the Fermi surface are at 300 K, without spin–orbit coupling. The plasma frequency is Drude's, unscreened. All electrons are taken to have one mean free path λ, which isn't calculated. Correlations that make electrons heavier are left out.", "These are the figures of the magnetic order that is given, and can change much with that order.", "The remaining notes are on the crystal's structure and ground state.", "r²SCAN+rVV10 can give a metal moments that are too large, or that the real one lacks, and can choose the wrong order."], "caution": "The crystal's structure or ground state is in some doubt; see the notes after the results.", "values": {"plasma_frequency_eV": 2.13, "rms_fermi_velocity_1e5_m_per_s": 4.01, "resistivity_times_mean_free_path_1e-16_ohm_m2": 45.9, "lowest_plasma_frequency_eV": 1.53, "highest_plasma_frequency_eV": 2.75, "resistivity_times_mean_free_path_along_best_axis_1e-16_ohm_m2": 28.8, "resistivity_times_mean_free_path_along_worst_axis_1e-16_ohm_m2": 81.2, "spin_polarisation_of_current_percent": -12}, "structure": {"cell": {"a": 13.686, "b": 3.774, "c": 10.951, "beta": 118.64}, "sites": [["Cr", "4i", 0.3371, 0, 0.6736], ["Ta", "2a", 0, 0, 0], ["Te", "4i", 0.0011, 0, 0.2536], ["Te", "4i", 0.3245, 0, 0.4193], ["Te", "4i", 0.3296, 0, 0.9169]], "relaxed_in": "r²SCAN+rVV10", "starting_structure": "a calculated one from the Alexandria database"}, "ground_state": {"method": "r²SCAN+rVV10", "program": "dft", "energy_above_hull_meV_per_atom": 21, "magnetic_order": "ferromagnetic", "kind_of_order_is_decided_in_this_method": false}, "notes_on_the_results": {"notes": ["The plasma frequency is 2.75 eV along b, 1.93 at 12° from the normal to the ab plane and 1.53 at 12° from a, with a root mean square of 2.13.", "The resistivity times λ is 28.8 × 10⁻¹⁶ Ω m² along b, 54.8 at 16° from the normal to the ab plane and 81.2 at 16° from a, with a harmonic mean of 45.9.", "The mean plasma frequency is 1.41 eV for the majority spin and 1.60 eV for the minority spin, which add in squares. In these sums the two spins have 0.17 and 0.13 states per eV and atom, with root-mean-square velocities of 3.55 and 4.53 × 10⁵ m/s. With one relaxation time, the current's spin polarisation is 12%, in favour of the minority spin.", "The remaining notes are on the crystal's structure and ground state.", "The magnetic order is undecided, since the lowest states are too close to rank with confidence."]}, "run_times": {"this_property": ["r²SCAN+rVV10 single point with band energies, 5 runs (9 atoms, 450 k-points, spin-polarised): from 33 s (bands at 86 k-points) to 55 s (bands at 614 k-points) on 16 vCPUs (AMD EPYC), summing to 3.6 min.", "BoltzTraP2, band interpolation and Boltzmann transport, 3 runs (9 atoms): from 4 s (10 bands, 86 irreducible k-points) to 8 s (12 bands, 614 irreducible k-points) on 4 vCPUs, summing to 16 s.", "Together these used 59 vCPU-minutes."]}}